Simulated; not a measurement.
{"formula": "CrAlB4", "space_group": "Immm", "property": "relaxed structure and formation energy", "method": {"name": "r²SCAN", "program": "dft", "known_error": "On magnetic metals in our tests, it missed measured formation enthalpies by 0.08 eV per atom and volumes by 2% on average. Its competing phases and elements may have used any of our builds. Put on one zero, their energies agreed within 0.13 meV per atom in nine of ten, but about one magnetic run in fifty ended in another state."}, "notes": ["A learned potential took the relaxation's first steps, and DFT finished it. No distortion of lower symmetry was looked for, except any that an order of spins or orbitals brings, so the crystal may be unstable against one.", "The hull is built from a list of measured and predicted phases of these elements, in the same method. Most of those were relaxed by a learned potential and then loosely by DFT, which in a few left the potential's cell as it was.", "In our tests the cohesive energies of 22 transition metals missed by 0.4 eV per atom on average, and a compound carries its elements' errors in proportion.", "The states at the Fermi level are averaged over about 0.1 eV.", "Our list of phases has no other structure of this formula, so none was compared.", "r²SCAN puts the magnetic metals Cr, Fe and Co too low in energy beside many of their compounds, so one that has been made can seem unstable, most of all where that element is among its competing phases. In our tests, the formation energies of CoSb, Co₂P, Zr₂Co, HfCo₂, FeGe, FeSi and Cr₃Si lay about 0.1 to 0.2 eV per atom above measured ones, but those of Pt's alloys with Cr or Fe (CrPt₃, FePt, FePt₃ and Fe₃Pt) lay about as far below.", "r²SCAN can give a metal moments that are too large, or that the real one lacks, and can choose the wrong order."], "values": {"formation_energy_eV_per_atom": -0.195, "energy_above_hull_meV_per_atom": 31, "cohesive_energy_eV_per_atom": 5.5, "band_gap_eV": 0.0, "states_at_fermi_level_per_eV_per_atom": 0.14, "unenhanced_sommerfeld_coefficient_mJ_per_K2_per_mol_of_atoms": 0.34, "density_g_per_cm3": 4.18, "volume_Å3_per_atom": 8.09, "magnetic_order": "antiferromagnetic", "kind_of_order_is_decided_in_this_method": true, "net_moment_μB_per_formula_unit": 0.0, "dimensions_of_bonding": 3, "is_polar": false, "nearest_neighbours_Å": {"B–B": 1.71, "Cr–B": 2.32, "Al–B": 2.33}, "neighbours": {"Cr": "12 B (4 at 2.32 and 8 at 2.35 Å), 4 Al at 2.97 Å and 2 Cr at 2.99 Å", "Al": "12 B (8 at 2.33 and 4 at 2.34 Å)", "B": "3 B (1 at 1.71 and 2 at 1.72 Å), 3 Cr (1 at 2.32 and 2 at 2.35 Å) and 3 Al (2 at 2.33 and 1 at 2.34 Å)"}, "shortest_distances_of_other_pairs_Å": {"Al–Al": 2.99}, "lowest_mixture_of_other_formulas": [{"formula": "CrB4", "space_group": "Pnnm", "share_of_atoms": 0.833, "formation_energy_eV_per_atom": -0.271, "structure_is_from": "the Materials Project"}, {"formula": "Al", "share_of_atoms": 0.167}], "energy_above_that_mixture_meV_per_atom": 31}, "structure": {"cell": {"a": 2.99, "b": 5.128, "c": 6.331}, "sites": [["Cr", "2a", 0, 0, 0], ["Al", "2c", 0.5, 0.5, 0], ["B", "8l", 0, 0.3335, 0.2469]], "relaxed_in": "r²SCAN", "before_relaxation": {"source": "a calculated one from the Alexandria database", "space_group": "Immm", "cell": {"a": 2.96, "b": 5.119, "c": 6.348}, "sites": [["Cr", "2a", 0, 0, 0], ["Al", "2c", 0.5, 0.5, 0], ["B", "8l", 0, 0.3349, 0.2481]]}}, "notes_on_the_results": {"notes": ["The formation energy is relative to antiferromagnetic bcc Cr, fcc Al and α-rhombohedral B.", "It has no gap, as the valence and conduction bands overlap, by at least 0.47 eV."]}, "run_times": {"relaxation_and_ground_state": ["The learned potential PET-OMat, first guess at the structure, which DFT may not use (6 atoms): 8 s on 4 vCPUs (AMD EPYC).", "r²SCAN single point, 10 runs: from 5 s (6 atoms, 192 k-points, spin-polarised) to 10 s (6 atoms, 1,024 k-points, spin-polarised, light settings) on 4 vCPUs (AMD EPYC), summing to 72 s.", "r²SCAN single point, 11 runs (spin-polarised): from 5 s (12 atoms, 384 k-points, light settings) to 12 s (24 atoms, 256 k-points, light settings) on 16 vCPUs (AMD EPYC), summing to 82 s.", "r²SCAN relaxation, 4 runs (spin-polarised): from 8 s (6 atoms, 864 k-points, 6 steps) to 11 s (6 atoms, 800 k-points, 7 steps) on 16 vCPUs (AMD EPYC), summing to 38 s.", "r²SCAN single point with band energies, 4 runs (12 atoms, 924 k-points, spin-polarised): from 8 s (bands at 23 k-points) to 22 s (bands at 1,202 k-points) on 16 vCPUs (AMD EPYC), summing to 48 s.", "Together these used 50 vCPU-minutes."]}}